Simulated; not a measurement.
{"material": "amorphous Ta₀.₈Ti₀.₂O₂.₄ on Si", "family": "amorphous insulators on silicon, germanium and other cubic channels", "design": {"channel": "Si", "host": "Ta", "guest": "Ti", "share": 0.2, "nitrogen": 0}, "what": "one periodic stack of amorphous Ta₀.₈Ti₀.₂O₂.₄ and Si(001), with two interfaces", "formula": "Ta24Ti6O88Si88", "method": "A stack is periodic, with two abrupt interfaces on Si(001), and has no native oxide, interlayer, hydrogen or fixed charge. The insulator has just enough extra anions to take the electrons of the faces' cut bonds. The insulator was melted and quenched between the faces by the learned potential PET-MAD, with every mass set to 25 u, under restraints that keep the channel whole, its back bonds free of anions, the anions apart and the film unpolarised. Then r²SCAN relaxed it for up to about eight steps at one k-point, with the channel's inner planes held, and lined up the two sides by the potentials at their atoms. The insulator's edges are medians over 6 cells of the glass alone, which PET-MAD quenched and r²SCAN relaxed. They are from PBE0 with 1/ε∞ of exact exchange, in one snapshot of PET-MAD's zero-point and 300 K vibrations. The channel's edges are HSE06's at r²SCAN's lattice, with the valence edge raised as spin–orbit coupling raises r²SCAN's. The code is our DFT code, but for the channel's lattice and spin–orbit shift and the glass's ε∞, which are VASP's.", "check_against_measurements": {"summary": "This method failed its check, against internal photoemission from one group on 12 channels and photoemission from seven groups on silicon. Between channels, a change in the insulator's conduction edge over the channel's valence edge was 0.68 eV off (root mean square), where 0.5 was allowed and predicting no change gives 0.70. A change of insulator was 0.69 eV off for electrons, against 0.64, and 0.87 for holes, against 0.92. Without silica, both were about twice as far off as predicting no change. Against internal photoemission, the conduction edges of insulators other than silica lay 0.5 eV too low on silicon, on average, and 0.5 eV too high on germanium. Barriers for holes were 0.7 eV too high on average, and Al₂O₃'s and HfO₂'s on silicon 0.9 to 2.3 eV too high. Nine of the alloy channels weren't compared, SiGe among them. The channel's gap, which the barrier for electrons subtracts, is unchecked, as are the density, the permittivity and the bonds.", "properties": {}}, "caveats": ["The potential feels no long-range field, and it sets where the ions near the interface end up, and so the interface's dipole. Melting eight pairs again in r²SCAN moved their mean barriers by up to 0.7 eV, and the standard errors leave that out.", "A stack has a gap if r²SCAN gives it over 0.3 eV at its one k-point. The others are averaged in, and the mean is unsound if they are the majority.", "By our own rule, a cell is partly crystallised if its cations' strongest Bragg peak is over half a perfect crystal's. Glassy ones have 0.15 to 0.4 of it, and some lie between.", "The hybrid's gaps of these glasses can miss those of real films by about 2 eV either way. Silica's is 9.9 eV against a measured 8.9 (Afanas'ev and Stesmans, 2000)."], "against_photoemission": "This very pair wasn't compared. In the check's Ta₂O₅ on Si, the barrier for holes is 0.53 eV above one group's measured value. This design may miss by another amount.", "this_stack": {"electron_barrier_ev": 0.394, "hole_barrier_ev": 3.928, "r2scan_gap_at_one_k_point_ev": 0.108}, "mean_of_all_stacks": {"electron_barrier_ev": 0.523, "hole_barrier_ev": 3.8, "percent_with_a_gap": 90.0}, "partly_crystallised": false, "strongest_bragg_peak_of_the_cations": 0.316, "mean_atom_of_the_channel_faces": {"bonds_to_insulator_anions": 2.125, "bonds_to_insulator_cations": 0.0, "bonds_along_the_face": 0.0, "share_with_under_four_bonds": 0.0}, "largest_force_left_ev_angstrom": 0.063, "quench_ps": 13.8, "structure_from_learned_potential": {"lattice_angstrom": [[10.88, 0.0, 0.0], [0.0, 10.88, 0.0], [0.0, 0.0, 31.274]], "sites_fractional": [["Si", 0.031, 0.0431, 0.4241], ["Si", 0.2204, 0.2529, 0.4272], ["Si", 0.9609, 0.5155, 0.4634], ["Si", 0.2768, 0.7533, 0.4358], ["Si", 0.4663, 0.9761, 0.4332], ["Si", 0.7853, 0.2844, 0.4396], ["Si", 0.5132, 0.5348, 0.4388], ["Si", 0.7283, 0.7306, 0.4306], ["Si", 0.108, 0.3918, 0.3876], ["Si", 0.3675, 0.1277, 0.391], ["Si", 0.1312, 0.8716, 0.3938], ["Si", 0.3822, 0.628, 0.3879], ["Si", 0.6225, 0.3777, 0.3992], ["Si", 0.8803, 0.1488, 0.3869], ["Si", 0.6226, 0.8806, 0.391], ["Si", 0.8868, 0.6156, 0.3963], ["Si", 0.0063, 0.2608, 0.3433], ["Si", 0.2495, 0.9979, 0.3475], ["Si", 0.0008, 0.7489, 0.3505], ["Si", 0.2504, 0.5015, 0.3476], ["Si", 0.5029, 0.2518, 0.3508], ["Si", 0.7527, 0.0066, 0.349], ["Si", 0.504, 0.7549, 0.346], ["Si", 0.7515, 0.4968, 0.3515], ["Si", 0.125, 0.125, 0.3044], ["Si", 0.375, 0.375, 0.3044], ["Si", 0.125, 0.625, 0.3044], ["Si", 0.375, 0.875, 0.3044], ["Si", 0.625, 0.125, 0.3044], ["Si", 0.875, 0.375, 0.3044], ["Si", 0.625, 0.625, 0.3044], ["Si", 0.875, 0.875, 0.3044], ["Si", 0.0, 0.0, 0.2609], ["Si", 0.25, 0.25, 0.2609], ["Si", 0.0, 0.5, 0.2609], ["Si", 0.25, 0.75, 0.2609], ["Si", 0.5, 0.0, 0.2609], ["Si", 0.75, 0.25, 0.2609], ["Si", 0.5, 0.5, 0.2609], ["Si", 0.75, 0.75, 0.2609], ["Si", 0.125, 0.375, 0.2174], ["Si", 0.375, 0.125, 0.2174], ["Si", 0.125, 0.875, 0.2174], ["Si", 0.375, 0.625, 0.2174], ["Si", 0.625, 0.375, 0.2174], ["Si", 0.875, 0.125, 0.2174], ["Si", 0.625, 0.875, 0.2174], ["Si", 0.875, 0.625, 0.2174], ["Si", 0.0, 0.25, 0.1739], ["Si", 0.25, 0.0, 0.1739], ["Si", 0.0, 0.75, 0.1739], ["Si", 0.25, 0.5, 0.1739], ["Si", 0.5, 0.25, 0.1739], ["Si", 0.75, 0.0, 0.1739], ["Si", 0.5, 0.75, 0.1739], ["Si", 0.75, 0.5, 0.1739], ["Si", 0.125, 0.125, 0.1305], ["Si", 0.375, 0.375, 0.1305], ["Si", 0.125, 0.625, 0.1305], ["Si", 0.375, 0.875, 0.1305], ["Si", 0.625, 0.125, 0.1305], ["Si", 0.875, 0.375, 0.1305], ["Si", 0.625, 0.625, 0.1305], ["Si", 0.875, 0.875, 0.1305], ["Si", 0.9988, 0.0014, 0.0857], ["Si", 0.2509, 0.2504, 0.0863], ["Si", 0.0019, 0.4978, 0.0875], ["Si", 0.2481, 0.7524, 0.087], ["Si", 0.507, 0.9947, 0.0873], ["Si", 0.7491, 0.2565, 0.0862], ["Si", 0.501, 0.4989, 0.0858], ["Si", 0.7551, 0.7437, 0.0874], ["Si", 0.1282, 0.3785, 0.0427], ["Si", 0.3809, 0.1224, 0.0462], ["Si", 0.1266, 0.881, 0.0419], ["Si", 0.37, 0.6208, 0.0444], ["Si", 0.63, 0.3849, 0.0397], ["Si", 0.8833, 0.1385, 0.0433], ["Si", 0.6294, 0.8587, 0.0433], ["Si", 0.8803, 0.6223, 0.0432], ["Si", 0.9884, 0.2785, 0.9985], ["Si", 0.2787, 0.9831, 0.001], ["Si", 0.0243, 0.7301, 0.0025], ["Si", 0.2253, 0.5261, 0.0003], ["Si", 0.523, 0.2279, 0.0049], ["Si", 0.7516, 0.0572, 0.9937], ["Si", 0.4757, 0.763, 0.0046], ["Si", 0.7812, 0.4874, 0.995], ["O", 0.3037, 0.2553, 0.8088], ["Ta", 0.7254, 0.02, 0.6495], ["Ti", 0.4374, 0.0885, 0.6795], ["Ta", 0.2844, 0.119, 0.7749], ["O", 0.4422, 0.1369, 0.5634], ["O", 0.7758, 0.9455, 0.5368], ["O", 0.9304, 0.3982, 0.8962], ["O", 0.0915, 0.472, 0.4843], ["O", 0.0678, 0.2197, 0.6672], ["O", 0.2814, 0.4666, 0.956], ["Ta", 0.5893, 0.7655, 0.5883], ["Ti", 0.8046, 0.9946, 0.7479], ["O", 0.8844, 0.8483, 0.7385], ["O", 0.3764, 0.8717, 0.996], ["O", 0.6598, 0.0161, 0.7791], ["O", 0.0434, 0.2395, 0.9514], ["O", 0.9341, 0.645, 0.8691], ["O", 0.7598, 0.1895, 0.4815], ["O", 0.5215, 0.7343, 0.9557], ["Ta", 0.3297, 0.2516, 0.5864], ["O", 0.987, 0.1593, 0.8609], ["O", 0.5126, 0.6373, 0.876], ["O", 0.0653, 0.9658, 0.7005], ["O", 0.253, 0.9842, 0.528], ["O", 0.7196, 0.9118, 0.0026], ["Ta", 0.9931, 0.071, 0.6597], ["O", 0.9325, 0.9998, 0.4619], ["O", 0.1277, 0.1418, 0.4466], ["O", 0.21, 0.454, 0.6583], ["O", 0.7053, 0.4917, 0.853], ["O", 0.287, 0.3473, 0.4596], ["Ta", 0.7795, 0.7569, 0.6864], ["O", 0.3726, 0.8655, 0.4507], ["O", 0.3383, 0.8157, 0.8922], ["O", 0.8488, 0.0876, 0.6996], ["O", 0.2281, 0.2074, 0.728], ["O", 0.8554, 0.1033, 0.6198], ["O", 0.2788, 0.3384, 0.5393], ["Ta", 0.8554, 0.0675, 0.5083], ["O", 0.6273, 0.1335, 0.9853], ["O", 0.7088, 0.8033, 0.9067], ["O", 0.507, 0.0363, 0.4796], ["O", 0.3895, 0.4071, 0.6095], ["O", 0.877, 0.3742, 0.9874], ["O", 0.3754, 0.6452, 0.6744], ["O", 0.2246, 0.8143, 0.7284], ["Ta", 0.149, 0.3569, 0.7007], ["Ta", 0.5162, 0.9316, 0.7917], ["O", 0.8209, 0.0393, 0.9466], ["O", 0.6734, 0.7104, 0.6431], ["Ta", 0.8638, 0.7677, 0.5256], ["O", 0.4363, 0.514, 0.4833], ["O", 0.1462, 0.011, 0.7814], ["O", 0.6247, 0.6335, 0.4491], ["O", 0.4023, 0.9236, 0.6653], ["O", 0.9118, 0.0446, 0.7884], ["O", 0.0467, 0.6839, 0.7517], ["Ta", 0.1084, 0.0171, 0.5573], ["O", 0.9273, 0.9205, 0.8761], ["O", 0.0744, 0.9488, 0.6151], ["O", 0.2571, 0.5612, 0.5587], ["Ti", 0.0667, 0.862, 0.7479], ["Ta", 0.265, 0.4355, 0.8113], ["O", 0.26, 0.018, 0.9494], ["O", 0.5956, 0.1262, 0.6657], ["O", 0.0347, 0.8285, 0.8115], ["O", 0.1766, 0.011, 0.8636], ["O", 0.942, 0.7093, 0.5827], ["O", 0.7118, 0.7096, 0.5523], ["O", 0.4462, 0.4666, 0.8001], ["O", 0.3407, 0.4652, 0.8705], ["Ta", 0.3242, 0.9819, 0.8951], ["Ta", 0.0255, 0.0031, 0.8335], ["O", 0.3507, 0.1892, 0.6495], ["O", 0.1839, 0.1519, 0.5883], ["Ta", 0.3149, 0.5643, 0.6152], ["Ta", 0.8483, 0.8812, 0.9257], ["O", 0.8682, 0.3952, 0.4613], ["O", 0.7899, 0.7995, 0.4718], ["Ta", 0.0221, 0.7681, 0.6283], ["O", 0.6365, 0.9266, 0.6116], ["O", 0.4813, 0.806, 0.7499], ["Ta", 0.36, 0.353, 0.9196], ["O", 0.4397, 0.2699, 0.9641], ["O", 0.7719, 0.6204, 0.7246], ["O", 0.4882, 0.8642, 0.5512], ["O", 0.5241, 0.3489, 0.8914], ["O", 0.2121, 0.4338, 0.7528], ["O", 0.006, 0.887, 0.5329], ["O", 0.1244, 0.6295, 0.984], ["Ti", 0.4252, 0.0006, 0.5283], ["O", 0.6876, 0.908, 0.7005], ["O", 0.8715, 0.8819, 0.6496], ["Ti", 0.8267, 0.5257, 0.8921], ["Ta", 0.0256, 0.649, 0.8169], ["O", 0.1763, 0.698, 0.6266], ["Ta", 0.5279, 0.7985, 0.8997], ["Ti", 0.9319, 0.5674, 0.7322], ["O", 0.2426, 0.2415, 0.9013], ["Ta", 0.2634, 0.4871, 0.4995], ["O", 0.992, 0.4253, 0.7098], ["O", 0.3865, 0.0148, 0.8216], ["O", 0.9556, 0.7904, 0.9594], ["O", 0.2403, 0.6583, 0.4737], ["O", 0.9261, 0.5293, 0.7903], ["O", 0.9908, 0.1362, 0.5374], ["Ta", 0.5291, 0.4823, 0.8529], ["O", 0.9473, 0.6759, 0.6746], ["O", 0.9188, 0.6199, 0.4999], ["O", 0.1863, 0.5989, 0.8211], ["O", 0.1252, 0.3755, 0.8443], ["Ta", 0.3728, 0.7908, 0.7025], ["O", 0.498, 0.979, 0.9045], ["O", 0.7628, 0.5445, 0.9462], ["Ta", 0.0603, 0.2834, 0.8913], ["O", 0.5646, 0.8383, 0.8362], ["O", 0.4232, 0.0612, 0.7413], ["O", 0.4616, 0.6533, 0.5974]]}, "structure_after_r2scan": {"lattice_angstrom": [[10.88, 0.0, 0.0], [0.0, 10.88, 0.0], [0.0, 0.0, 31.274]], "sites_fractional": [["Si", 0.0246, 0.0411, 0.4222], ["Si", 0.2102, 0.2515, 0.4257], ["Si", 0.9481, 0.5145, 0.4634], ["Si", 0.2713, 0.7506, 0.4351], ["Si", 0.4596, 0.9737, 0.4328], ["Si", 0.781, 0.28, 0.4386], ["Si", 0.5059, 0.5317, 0.4382], ["Si", 0.7183, 0.7297, 0.4314], ["Si", 0.0983, 0.3957, 0.3881], ["Si", 0.3631, 0.1283, 0.3918], ["Si", 0.1273, 0.8705, 0.3936], ["Si", 0.376, 0.6247, 0.3874], ["Si", 0.6186, 0.3753, 0.3994], ["Si", 0.8774, 0.1501, 0.3853], ["Si", 0.6175, 0.8804, 0.3911], ["Si", 0.8785, 0.6189, 0.3983], ["Si", 0.0072, 0.2606, 0.3425], ["Si", 0.2482, 0.9965, 0.3475], ["Si", 0.9976, 0.7462, 0.3507], ["Si", 0.2466, 0.496, 0.3471], ["Si", 0.5006, 0.2497, 0.3505], ["Si", 0.7506, 0.005, 0.3487], ["Si", 0.5007, 0.7519, 0.346], ["Si", 0.7503, 0.4962, 0.352], ["Si", 0.125, 0.125, 0.3044], ["Si", 0.375, 0.375, 0.3044], ["Si", 0.125, 0.625, 0.3044], ["Si", 0.375, 0.875, 0.3044], ["Si", 0.625, 0.125, 0.3044], ["Si", 0.875, 0.375, 0.3044], ["Si", 0.625, 0.625, 0.3044], ["Si", 0.875, 0.875, 0.3044], ["Si", 0.0, 0.0, 0.2609], ["Si", 0.25, 0.25, 0.2609], ["Si", 0.0, 0.5, 0.2609], ["Si", 0.25, 0.75, 0.2609], ["Si", 0.5, 0.0, 0.2609], ["Si", 0.75, 0.25, 0.2609], ["Si", 0.5, 0.5, 0.2609], ["Si", 0.75, 0.75, 0.2609], ["Si", 0.125, 0.375, 0.2174], ["Si", 0.375, 0.125, 0.2174], ["Si", 0.125, 0.875, 0.2174], ["Si", 0.375, 0.625, 0.2174], ["Si", 0.625, 0.375, 0.2174], ["Si", 0.875, 0.125, 0.2174], ["Si", 0.625, 0.875, 0.2174], ["Si", 0.875, 0.625, 0.2174], ["Si", 0.0, 0.25, 0.1739], ["Si", 0.25, 0.0, 0.1739], ["Si", 0.0, 0.75, 0.1739], ["Si", 0.25, 0.5, 0.1739], ["Si", 0.5, 0.25, 0.1739], ["Si", 0.75, 0.0, 0.1739], ["Si", 0.5, 0.75, 0.1739], ["Si", 0.75, 0.5, 0.1739], ["Si", 0.125, 0.125, 0.1305], ["Si", 0.375, 0.375, 0.1305], ["Si", 0.125, 0.625, 0.1305], ["Si", 0.375, 0.875, 0.1305], ["Si", 0.625, 0.125, 0.1305], ["Si", 0.875, 0.375, 0.1305], ["Si", 0.625, 0.625, 0.1305], ["Si", 0.875, 0.875, 0.1305], ["Si", 0.9982, 0.0012, 0.0859], ["Si", 0.2496, 0.251, 0.0869], ["Si", 0.0004, 0.4976, 0.0876], ["Si", 0.2481, 0.7502, 0.0868], ["Si", 0.5064, 0.9943, 0.0868], ["Si", 0.7511, 0.2555, 0.0869], ["Si", 0.4984, 0.5012, 0.0859], ["Si", 0.7526, 0.7457, 0.0873], ["Si", 0.1256, 0.3771, 0.0429], ["Si", 0.3756, 0.1212, 0.0468], ["Si", 0.1211, 0.8752, 0.0426], ["Si", 0.3659, 0.6188, 0.0422], ["Si", 0.6302, 0.3844, 0.0422], ["Si", 0.8824, 0.1373, 0.0428], ["Si", 0.624, 0.8554, 0.0422], ["Si", 0.8753, 0.6205, 0.0439], ["Si", 0.9846, 0.2819, 0.9981], ["Si", 0.2699, 0.981, 0.003], ["Si", 0.017, 0.7256, 0.0022], ["Si", 0.2188, 0.5215, 0.9988], ["Si", 0.523, 0.2285, 0.0087], ["Si", 0.7484, 0.0565, 0.9938], ["Si", 0.468, 0.764, 0.0021], ["Si", 0.7744, 0.4868, 0.9959], ["O", 0.2683, 0.2462, 0.8083], ["Ta", 0.7085, 0.014, 0.6488], ["Ti", 0.422, 0.0696, 0.6778], ["Ta", 0.2606, 0.1066, 0.7738], ["O", 0.4274, 0.128, 0.5624], ["O", 0.7646, 0.9402, 0.5382], ["O", 0.8587, 0.3839, 0.8904], ["O", 0.0809, 0.4779, 0.4847], ["O", 0.0515, 0.202, 0.6692], ["O", 0.266, 0.4539, 0.9549], ["Ta", 0.571, 0.7603, 0.5897], ["Ti", 0.7876, 0.9881, 0.748], ["O", 0.8604, 0.8377, 0.7388], ["O", 0.3738, 0.8779, 0.9941], ["O", 0.6372, 0.0184, 0.7769], ["O", 0.0398, 0.2503, 0.9493], ["O", 0.9076, 0.6344, 0.8694], ["O", 0.7509, 0.182, 0.4792], ["O", 0.5058, 0.7323, 0.9529], ["Ta", 0.3128, 0.2408, 0.5854], ["O", 0.9554, 0.1455, 0.863], ["O", 0.4596, 0.6555, 0.8719], ["O", 0.0485, 0.914, 0.6885], ["O", 0.2394, 0.9775, 0.5253], ["O", 0.7138, 0.9108, 0.0017], ["Ta", 0.9753, 0.0555, 0.6583], ["O", 0.9241, 0.9898, 0.4582], ["O", 0.1195, 0.1393, 0.4459], ["O", 0.1875, 0.4427, 0.6599], ["O", 0.6677, 0.5278, 0.8486], ["O", 0.2719, 0.3445, 0.4602], ["Ta", 0.7605, 0.7516, 0.6877], ["O", 0.3676, 0.862, 0.4505], ["O", 0.3186, 0.8386, 0.8956], ["O", 0.8401, 0.0756, 0.6997], ["O", 0.2157, 0.2036, 0.727], ["O", 0.8405, 0.0973, 0.6196], ["O", 0.2691, 0.3333, 0.539], ["Ta", 0.8429, 0.0535, 0.5047], ["O", 0.624, 0.1339, 0.9876], ["O", 0.6868, 0.8112, 0.9081], ["O", 0.4992, 0.0314, 0.4799], ["O", 0.3692, 0.395, 0.6117], ["O", 0.8746, 0.3782, 0.9856], ["O", 0.3595, 0.6281, 0.6769], ["O", 0.2232, 0.8065, 0.7333], ["Ta", 0.1236, 0.3458, 0.7013], ["Ta", 0.4986, 0.9302, 0.7897], ["O", 0.8149, 0.0404, 0.9465], ["O", 0.6467, 0.7084, 0.6456], ["Ta", 0.8497, 0.7602, 0.5279], ["O", 0.4275, 0.5079, 0.4825], ["O", 0.1186, 0.0071, 0.778], ["O", 0.6153, 0.6315, 0.4496], ["O", 0.3905, 0.9036, 0.6646], ["O", 0.8846, 0.0367, 0.7924], ["O", 0.0279, 0.6676, 0.7515], ["Ta", 0.0931, 0.0115, 0.5536], ["O", 0.9161, 0.9074, 0.8786], ["O", 0.0552, 0.9424, 0.61], ["O", 0.2445, 0.552, 0.5602], ["Ti", 0.0504, 0.8432, 0.7444], ["Ta", 0.2389, 0.4219, 0.8124], ["O", 0.2313, 0.0225, 0.9539], ["O", 0.5801, 0.1192, 0.6669], ["O", 0.0137, 0.8196, 0.8108], ["O", 0.159, 0.0146, 0.8625], ["O", 0.9343, 0.7171, 0.5849], ["O", 0.6972, 0.7039, 0.5556], ["O", 0.4068, 0.4741, 0.7986], ["O", 0.3206, 0.4454, 0.8701], ["Ta", 0.3001, 0.0148, 0.8985], ["Ta", 0.0032, 0.9915, 0.8335], ["O", 0.3343, 0.1675, 0.647], ["O", 0.1637, 0.1482, 0.5859], ["Ta", 0.3004, 0.5544, 0.6168], ["Ta", 0.8304, 0.8764, 0.9275], ["O", 0.8604, 0.3903, 0.4621], ["O", 0.7741, 0.7967, 0.4743], ["Ta", 0.0132, 0.7677, 0.6327], ["O", 0.6154, 0.9241, 0.611], ["O", 0.4783, 0.7941, 0.7509], ["Ta", 0.3665, 0.3469, 0.9209], ["O", 0.4453, 0.2838, 0.9691], ["O", 0.7504, 0.6104, 0.7238], ["O", 0.4706, 0.8555, 0.5512], ["O", 0.524, 0.3921, 0.898], ["O", 0.1757, 0.4214, 0.7554], ["O", 0.9907, 0.8822, 0.5289], ["O", 0.1176, 0.6261, 0.9834], ["Ti", 0.4116, 0.9927, 0.5271], ["O", 0.6696, 0.9055, 0.6997], ["O", 0.8458, 0.8747, 0.6481], ["Ti", 0.7849, 0.5347, 0.8908], ["Ta", 0.9995, 0.6413, 0.8163], ["O", 0.1612, 0.6868, 0.6294], ["Ta", 0.4951, 0.8177, 0.8988], ["Ti", 0.9083, 0.5546, 0.732], ["O", 0.3102, 0.1992, 0.8988], ["Ta", 0.2538, 0.4842, 0.4989], ["O", 0.9633, 0.4094, 0.7093], ["O", 0.3696, 0.0181, 0.8181], ["O", 0.9401, 0.7837, 0.961], ["O", 0.236, 0.657, 0.4737], ["O", 0.8995, 0.52, 0.7904], ["O", 0.975, 0.1286, 0.5334], ["Ta", 0.4945, 0.5052, 0.8513], ["O", 0.9258, 0.6703, 0.6754], ["O", 0.8996, 0.6118, 0.5023], ["O", 0.1543, 0.5801, 0.8245], ["O", 0.1043, 0.3606, 0.8548], ["Ta", 0.3645, 0.7758, 0.7045], ["O", 0.4788, 0.9936, 0.906], ["O", 0.7433, 0.5464, 0.9486], ["Ta", 0.9968, 0.2856, 0.8911], ["O", 0.5472, 0.8489, 0.838], ["O", 0.3979, 0.044, 0.7388], ["O", 0.4437, 0.6461, 0.599]]}, "definitions": "The barrier for holes is the channel's valence edge less the insulator's, and that for electrons is the insulator's conduction edge less the channel's. By our own rule, the glass's valence edge passes over one filled level for every 20 anions, which in oxides usually puts it 0.2 to 0.7 eV under the highest, and with nitrogen can put it further. Its conduction edge passes over up to as many empty levels that are spread over fewer than ten atoms.", "run_times": ["r²SCAN and HSE06 on the channel's crystal in our DFT code (8 atoms): 26 s on 16 vCPUs (Intel Xeon).", "melt, quench and vibrations of the glass with PET-MAD, 6 runs (102 atoms): 1,696 to 1,771 s each on 4 vCPUs (AMD EPYC).", "r²SCAN relaxation of the glass in our DFT code, 6 runs (102 atoms): 335 to 1,285 s each on 16 vCPUs (AMD EPYC, Intel Xeon).", "levels of the glass in our DFT code, once with HSE06 and twice with dielectric-dependent PBE0, 6 runs (102 atoms): 290 to 463 s each on 16 vCPUs (AMD EPYC, Intel Xeon).", "melt and quench of the insulator on the channel with PET-MAD, 10 runs (206 atoms): 514 to 910 s each on 16 vCPUs (AMD EPYC, Intel Xeon).", "r²SCAN relaxation of the stack in our DFT code, 10 runs (206 atoms): 145 to 740 s each on 16 vCPUs (AMD EPYC, Intel Xeon)."]}